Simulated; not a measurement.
{"formula": "Ca3Zn2Si3", "space_group": "Cmcm", "property": "plasma frequency and Fermi velocity", "method": {"name": "r²SCAN", "program": "The DFT code and BoltzTraP2 26.3.1", "known_error": "In our tests on 28 metals, its plasma frequencies missed the measured ones by 13% in the median and were mostly too high, most of all in the magnets Fe and FeSn, at 1.7 and 2.6 times the measured."}, "notes": ["BoltzTraP2 interpolated the bands from 303 irreducible k-points. The sums over the Fermi surface are at 300 K, without spin–orbit coupling. The plasma frequency is Drude's, unscreened. All electrons are taken to have one mean free path λ, which isn't calculated. Correlations that make electrons heavier are left out."], "values": {"plasma_frequency_eV": 2.52, "rms_fermi_velocity_1e5_m_per_s": 4.11, "resistivity_times_mean_free_path_1e-16_ohm_m2": 36.4, "lowest_plasma_frequency_eV": 1.6, "highest_plasma_frequency_eV": 3.29, "resistivity_times_mean_free_path_along_best_axis_1e-16_ohm_m2": 26.0, "resistivity_times_mean_free_path_along_worst_axis_1e-16_ohm_m2": 59.8}, "structure": {"cell": {"a": 4.206, "b": 11.003, "c": 15.079}, "sites": [["Ca", "4c", 0, 0.0611, 0.25], ["Ca", "8f", 0, 0.3548, 0.0992], ["Zn", "8f", 0, 0.3558, 0.617], ["Si", "4c", 0, 0.7757, 0.25], ["Si", "8f", 0, 0.0766, 0.0537]], "relaxed_in": "r²SCAN", "starting_structure": "a calculated one from the Alexandria database"}, "ground_state": {"method": "r²SCAN", "program": "dft", "energy_above_hull_meV_per_atom": 69, "magnetic_order": "none"}, "notes_on_the_results": {"notes": ["The plasma frequency is 3.29 eV along a, 2.39 along c and 1.60 along b, with a root mean square of 2.52. On their own k-mesh, these sums have 0.31 states per eV and atom at the Fermi level.", "The resistivity times λ is 26.0 × 10⁻¹⁶ Ω m² along a, 36.7 along c and 59.8 along b, with a harmonic mean of 36.4."]}, "run_times": {"this_property": ["r²SCAN single point with band energies, 5 runs (16 atoms, 180 k-points): from 12 s (bands at 60 k-points) to 51 s (bands at 320 k-points) on 16 vCPUs (Intel Xeon), summing to 2.8 min.", "BoltzTraP2, band interpolation and Boltzmann transport, 3 runs (16 atoms, 6 bands): from 2 s (60 irreducible k-points) to 2 s (303 irreducible k-points) on 4 vCPUs (AMD EPYC), summing to 6 s.", "Together these used 45 vCPU-minutes."]}}